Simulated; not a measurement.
{"formula": "Bi2O2S", "space_group": "Pnnm", "property": "barrier to an ion's migration", "of": {"ion": "Bi", "charge": 3, "mechanism": "interstitial", "path": "the easiest"}, "method": {"name": "a search for hops in the learned potential PET-MAD, which gave no path to be calculated in r²SCAN", "program": "UPET 0.3.1 and ASE 3.30", "known_error": "For insulators' own interstitials we have compared only four barriers with measurements, and plain r²SCAN was 0.2 to 0.4 eV too low for F in three fluorites, and 0.06 for Ag in AgBr."}, "notes": ["Within one search, any second potential only recalculates the energies, with no atom moved, and its figures aren't given here.", "The values leave out spin–orbit coupling.", "The remaining notes are on the crystal's structure and ground state.", "Without spin–orbit coupling, the gap in r²SCAN of a compound of Pb, Bi or Po can be far wider than the real one, as it is in PbTe and Bi₂Te₃.", "With spin–orbit coupling a gap in r²SCAN is usually too narrow, so it needn't be nearer the real one than the gap without."], "structure": {"cell": {"a": 3.92, "b": 11.965, "c": 3.849}, "sites": [["Bi", "4g", 0.1111, 0.3556, 0], ["O", "4g", 0.4232, 0.7486, 0], ["S", "2a", 0, 0, 0]], "relaxed_in": "r²SCAN", "starting_structure": "a calculated one from the Materials Project"}, "values": {"barrier_eV": null}, "ground_state": {"method": "r²SCAN", "program": "dft", "energy_above_hull_meV_per_atom": 0, "magnetic_order": "none"}, "notes_on_the_results": {"notes": ["No barrier is given, since in the learned potential PET-MAD the atoms round the interstitial rearrange too far for it to be followed from site to site. That rests on structures that the potential relaxed and DFT didn't."]}, "run_times": {"this_property": ["The learned potential PET-MAD, relaxations and nudged elastic bands for an interstitial's hops, unfinished (81 atoms): 2.3 min on 16 vCPUs (AMD EPYC)."]}}